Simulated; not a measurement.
{"formula": "Pt2NiSn", "space_group": "P4/mmm", "property": "electric field gradients and quadrupole couplings", "method": {"name": "r²SCAN", "program": "our DFT code", "known_error": "These runs use our DFT code's usual PAW data, as the ground state did."}, "notes": ["The gradients are for atoms at rest. Vzz is the tensor's principal value of largest size. A coupling is the size of eQVzz/h, for the isotope's tabulated quadrupole moment Q (Stone, IAEA, INDC(NDS)-0833, 2021).", "Spin–orbit coupling is left out, which can move the gradients at and beside Pt and Sn. In our tests it moved some heavy elements' by next to nothing, and Bi's in Bi₂Se₃ by over half.", "We haven't compared a gradient at Pt with measurement, so the known error doesn't cover it.", "The gradients are those of the magnetic state, whose order, uneven filling of the orbitals or slight distortion can give a site a gradient or an asymmetry that the structure's symmetry forbids. Where it makes a site's atoms differ, the largest is given. An NQR line leaves out the hyperfine field of that order, which would split it."], "caution": "Some of these results are doubtful; see the notes after them.", "structure": {"cell": {"a": 3.947, "c": 3.898}, "sites": [["Pt", "2e", 0, 0.5, 0.5], ["Ni", "1a", 0, 0, 0], ["Sn", "1c", 0.5, 0.5, 0]], "relaxed_in": "r²SCAN", "starting_structure": "a calculated one from the Open Quantum Materials Database"}, "values": {"sites": {"Pt": {"Vzz_1e21_V_per_m2": -17.7, "asymmetry": 0.42, "Vzz_axis": "at right angles to c"}, "Ni": {"Vzz_1e21_V_per_m2": -2.11, "asymmetry": 0.0, "isotope": "61Ni", "quadrupole_coupling_size_MHz": 8.28, "highest_NQR_line_MHz": 4.14}, "Sn": {"Vzz_1e21_V_per_m2": -2.11, "asymmetry": 0.0}}}, "ground_state": {"method": "r²SCAN", "program": "our DFT code", "energy_above_hull_meV_per_atom": 20, "magnetic_order": "antiferromagnetic"}, "notes_on_the_results": {"notes": ["By Löwdin's projections in our DFT code, Pt's d orbitals hold 9.07 electrons, and dxy + dx²−y² − (dxz + dyz)/2 − dz² is −0.02, with z along the axis of Vzz. These counts move charge from anions to cations, so they compare only between sites with like neighbours, and to about 0.03 electron. A positive imbalance makes Vzz more positive, but uneven p orbitals, which aren't counted, often outweigh it.", "The gradient at Pt is what is left of large parts that cancel.", "The gradient at Ni is less sure than the known error says. In our repeats of gradients over 0.3 × 10²¹ V/m² that passed our other checks, our DFT code's and VASP's sizes differed by over a quarter at 17 of 48 sites of Ni, against 4% of the sites of most other elements.", "At Ni and Sn, a coarser mesh of k-points may change the gradient by up to a quarter, or by 0.04 × 10²¹ V/m² where it is small.", "The remaining notes are on the crystal's structure and ground state.", "Only some starts reach its moments, and DFT often gives such a metal moments that the real one lacks, so this one's may not be real."]}, "run_times": {"this_property": ["Our DFT code, r²SCAN single point with electric field gradients (8 atoms, 15×15×15 k-mesh, spin-polarised): 69 s on 16 vCPUs (Intel Xeon).", "Our DFT code, r²SCAN single point with electric field gradients on a coarser k-mesh as a check (8 atoms, 1,536 k-points, spin-polarised): 1.9 min on 4 vCPUs (Intel Xeon).", "Our DFT code, r²SCAN single point (8 atoms, 12×12×12 k-mesh, spin-polarised): 41 s on 16 vCPUs (AMD EPYC).", "Together these used 37 vCPU-minutes."]}}